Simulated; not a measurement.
{"formula": "Ba3Fe2SnO9", "space_group": "P-3m1", "property": "lattice thermal conductivity", "of": {"temperature_K": 600}, "method": {"name": "the phonons' Boltzmann equation with three-phonon, four-phonon and isotope scattering but none by electrons or spins, and wave-like tunnelling between branches, on forces from r²SCAN+U", "program": "The DFT code, phono3py 4.13 and FourPhonon 1.3, with our own scripts for the force constants", "known_error": "In our tests near 300 K, some in PBEsol, crystals that were too anharmonic for this method or had imaginary modes came out at 0.3 to 4 times the measured value."}, "notes": ["The crystal is taken as perfectly ordered, and any mixing of its elements on one kind of site, as in a solid solution, would usually lower the conductivity, and greatly if their masses differ widely.", "The forces are those of the ferromagnetic state that was calculated, at 0 K. Heat that the spins carry is left out, and so is their scattering of phonons. That scattering would lower the lattice's part, above all where the spins are disordered. In r²SCAN+U the crystal has no gap, or one of under 0.1 eV. Heat that electrons carry, which is most of a good metal's, is left out, and so is their scattering of phonons. In our test, InAs, InSb and black phosphorus, whose calculated gaps are under 0.1 eV, came within 13% of their measured conductivities. Cu, TiC and θ-TaN came within 15% of the lattice's part in published calculations that have that scattering, but W was 4 times as high. Al was about 2 to 3.5 times as high as published even without it. TiN, HfN, TaC and NbC, which were checked for their high values, were 4 to 9 times as high as published lattice parts.", "An element's sites are numbered in the order in which the structure lists them.", "The supercells' electrons are smeared by 0.2 eV, which weakens any anomaly that comes from the Fermi surface.", "Wavevectors q are in the reciprocal axes of the conventional cell.", "The values leave out spin–orbit coupling.", "The remaining notes are on the crystal's structure and ground state.", "r²SCAN+U can choose the wrong magnetic order, or give one to a crystal that really has none."], "caution": "Some of these results are doubtful; see the notes after them.", "structure": {"cell": {"a": 5.692, "c": 6.957}, "sites": [["Ba", "1a", 0, 0, 0], ["Ba", "2d", "1/3", "2/3", 0.3288], ["Fe", "2d", "1/3", "2/3", 0.8351], ["Sn", "1b", 0, 0, 0.5], ["O", "3e", 0.5, 0, 0], ["O", "6i", 0.1706, 0.8294, 0.6725]], "relaxed_in": "r²SCAN+U (U = 2.5 eV on Fe)", "starting_structure": "a calculated one from the Alexandria database"}, "values": {"conductivity_W_per_m_K": null}, "ground_state": {"method": "r²SCAN+U", "program": "dft", "energy_above_hull_meV_per_atom": 51, "magnetic_order": "ferromagnetic"}, "notes_on_the_results": {"notes": ["The conductivity isn't settled, since at 600 K the calculated widths of its phonons are on average 60.8% of their frequencies, counting none as over 100%, and we trust this perturbation theory only up to 8%. Without four-phonon scattering, whose calculated rates are unsure once they are so high, the mean width would be 33.1%. The fitted force constants give no imaginary phonon.", "The solution itself came to 0.55 W/(m K), as a mean over directions. That and the figures below may be far off, and count as no values. In our tests, crystals that were too anharmonic mostly came out at 0.4 to 0.9 times their measured conductivities, but CuI at 4 times. The force constants were fitted to the forces in 84 randomly displaced supercells, without the long-range forces of Born charges, which need a gap.", "By direction, the solution came to 0.56 W/(m K) in the plane of a and b, and 0.54 along c.", "The heat capacity is 3.05 MJ/(m³ K). In displacements as large as classical thermal motion's, the cubic forces are 27% of the harmonic ones. The strongest bonds set that figure, which says little of a loosely held atom. Over all the modes, most of which carry little heat, the phonons' widths are on average 60.8% of their frequencies, and would be 33.1% without four-phonon scattering. Four-phonon collisions make 44% of the scattering of those that carry the heat.", "Half of the heat is carried by phonons below 96 cm⁻¹, and nine tenths below 414, in a spectrum that reaches 679 and whose widest gap runs from 564 to 645. Half is carried by free paths of over 0.26 nm, in modes that hold 1.7% of the heat capacity. Half is carried by phonons that are faster than 2.6 km/s, and half by those that live longer than 0.16 ps. These medians follow whichever modes still carry the heat, so more scattering can raise them.", "By frequency, in steps of 100 cm⁻¹ from zero, the shares of the heat are 51, 7, 15, 13, 8 and 5%, with 1% above 600. By branch, counted from the lowest at each wavevector, the first 6 carry 3, 34, 13, 1, 0 and 0%, and the other 39 together 48%.", "These are the 8 modes with the largest shares of the heat on this mesh of 567 wavevectors, each with its number of equivalent wavevectors, its frequency, speed and lifetime, and their joint share: branch 2 at q = (1/9, 0, 0), ×6, 28 cm⁻¹, 3.7 km/s, 1.7 ps, 7.8%; branch 3 at q = (1/9, 0, 0), ×6, 47 cm⁻¹, 6.0 km/s, 0.55 ps, 6.6%; branch 2 at q = (0, 1/9, 1/7), ×6, 39 cm⁻¹, 3.6 km/s, 1.6 ps, 5.9%; branch 2 at q = (1/9, 1/9, 1/7), ×12, 54 cm⁻¹, 3.3 km/s, 0.92 ps, 4.7%; branch 2 at q = (1/9, 0, 1/7), ×6, 39 cm⁻¹, 3.7 km/s, 1.1 ps, 4.4%; branch 2 at q = (1/9, 1/9, 0), ×6, 49 cm⁻¹, 3.4 km/s, 0.87 ps, 2.5%; branch 2 at q = (1/9, 1/9, 2/7), ×12, 68 cm⁻¹, 2.9 km/s, 0.40 ps, 1.4%; branch 3 at q = (1/9, 1/9, 0), ×6, 77 cm⁻¹, 4.9 km/s, 0.23 ps, 1.3%. The modes nearest Γ also stand for the longer waves that the mesh misses, so their shares, and those of the lowest frequencies, depend on the mesh. The four-phonon rates are sampled at random, so the lifetime and share of a mode that is scattered mostly that way can be far off.", "It would be 41% higher without four-phonon scattering, the same with one isotope of each element, and the same by relaxation times. Tunnelling between modes gives 78% of it, or 0.43 W/(m K), which is left out of the shares of the heat above. Our own correction for the longest sound waves, which phono3py's mesh samples poorly, gives 3% of the conductivity. In grains of 100 nm, whose walls scatter every phonon, it is 0.55 W/(m K), or 100% as much. That includes 0.43 W/(m K) of tunnelling, which was calculated again with the walls' scattering added to the modes' widths. Of the heat in those grains, tunnelling aside, half is carried below 100 cm⁻¹ and nine tenths below 415, and the lowest three branches carry 50%. With tunnelling, the conductivity within such a grain is 0.56 W/(m K) along a, 0.56 along b and 0.54 along c. Tunnelling isn't calculated again for the mean values without four-phonon scattering and with one isotope of each element, but is held at 0.43 W/(m K).", "By the fitted force constants, the lowest optical mode at Γ is 102 cm⁻¹, moving the atoms mostly perpendicular to c, with 57% of its kinetic energy on O (53% on O1), 24% on Ba (22% on Ba1) and 11% on Sn; and the lowest mode of the waves that double the cell, at A, is 52 cm⁻¹, moving the atoms mostly perpendicular to c, with 63% of its kinetic energy on O (50% on O1 and 13% on O2) and 36% on Ba (26% on Ba1 and 11% on Ba2). A mode can be low because its atoms are heavy, so these shares needn't show which atom is held most loosely.", "At 600 K its phonons are strongly damped. Heat then also shifts their frequencies, which is left out, and can change the value by a third or more.", "A separate calculation of its harmonic spectrum, by frozen waves, found no imaginary mode at its own wavevectors.", "The remaining notes are on the crystal's structure and ground state.", "The ground state's Fermi level lies about 1.4 eV below a gap of about 0.4 eV, with 2 holes between them for every 15 atoms.", "The crystal comes out as a metal with its U, which suits insulators: a U favours moments, and an order of charges or orbitals that would open a gap can be missed."]}, "run_times": {"this_property": ["Drawing of randomly displaced supercells: 2 s on 4 vCPUs (AMD EPYC).", "r²SCAN+U single point, 88 runs (spin-polarised): from 32 s (45 atoms, 3×3×3 k-mesh) to 2.9 min (75 atoms, 48 k-points) on 16 vCPUs (AMD EPYC), summing to 1.7 h.", "phono3py and FourPhonon, phonon Boltzmann transport with three-phonon scattering and randomly sampled four-phonon processes, after a fit of force constants to given forces (15 atoms, 567 three-phonon q-points): 9.0 min on 16 vCPUs (AMD EPYC).", "Together these used 30 vCPU-hours."]}}